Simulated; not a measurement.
{"formula": "RbClO3", "space_group": "R3m", "property": "the phonon spectrum, its stability, and the vibrational entropy and zero-point energy", "method": {"name": "harmonic phonons, starting from the crystal as relaxed in r²SCAN", "program": "dft", "settings": {"functional": "r2SCAN"}, "run_in": "r²SCAN", "as_run": ["Harmonic phonons with r²SCAN, by frozen waves at 13 distinct wavevectors, interpolated by phonopy from a superlattice that is at least 17 Å across. The LO–TO splitting is from Born charges and ε∞ found by perturbation theory with r²SCAN."], "by_quantity": ["standard entropy: r²SCAN, harmonic, at 298 K", "heat capacity: r²SCAN, harmonic, at constant volume, at 298 K", "highest phonon at Γ without LO–TO splitting: r²SCAN, harmonic"], "in_general": "Force constants come from frozen waves, after relaxing the crystal again if the functional is another, and the LO–TO splitting from Born charges. Anharmonicity is left out, so a structure that heat keeps stable can have imaginary modes. Soft modes depend strongly on the cell, and therefore on the functional. Nine in ten simple crystals' entropies lie within 6% of measured ones (76 tests; CRC Handbook; Robie and Hemingway, 1995). The DFT code gives the forces and Born charges. Our own scripts find the force constants and frequencies at the calculated wavevectors. phonopy interpolates between them, and the scripts sum over its modes."}, "notes": ["Harmonic phonons with r²SCAN, by frozen waves at 13 distinct wavevectors, interpolated by phonopy from a superlattice that is at least 17 Å across. The LO–TO splitting is from Born charges and ε∞ found by perturbation theory with r²SCAN.", "Dispersion: every mode's frequency in cm⁻¹ along three lines from Γ, in the reciprocal axes of the conventional cell, up to the wave that doubles the primitive cell. A point with * is interpolated. At ζ = 0 the modes have the field of a long wave along that line."], "values": {"has_no_imaginary_phonon_by_r²SCAN": true, "lowest_optical_phonon_at_Γ_(negative_if_imaginary)_by_r²SCAN_in_cm⁻¹": 79, "highest_phonon_at_Γ_without_the_LO_shift_by_r²SCAN_in_cm⁻¹": 945, "lowest_phonon_among_the_waves_that_double_the_cell_(negative_if_imaginary)_by_r²SCAN_in_cm⁻¹": 49, "most_imaginary_phonon_(negative_or_0_if_there_is_none)_by_r²SCAN_in_cm⁻¹": 0, "top_of_the_phonon_spectrum_by_r²SCAN_in_cm⁻¹": 1021, "mean_phonon_frequency_by_r²SCAN_in_cm⁻¹": 356, "ratio_of_the_lowest_phonon_gap's_upper_edge_to_its_lower_(1_if_there_is_no_gap)_by_r²SCAN": 3.09, "zero-point_energy_by_r²SCAN_in_meV_per_atom": 66.3, "vibrational_entropy_at_298_K_by_r²SCAN_in_J/(K·mol_of_atoms)": 29.1, "harmonic_heat_capacity_at_298_K_by_r²SCAN_in_J/(K·mol_of_atoms)": 18.7}, "structure": {"cell": {"a": 6.077, "c": 8.113}, "sites": [["Rb", "3a", 0, 0, 0], ["Cl", "3a", 0, 0, 0.4665], ["O", "9b", 0.1314, 0.8686, 0.3961]], "relaxed_in": "r²SCAN", "starting_structure": "a measured one from the Crystallography Open Database"}, "notes_on_the_results": {"notes": ["Stability: no mode is imaginary at the wavevectors that were calculated, and the interpolation finds none between them, though it can miss a weak instability to a uniform strain.", "At Γ the optical modes are at 79, 102 (×2), 130, 147 (×2), 480 (×2), 609, 938 and 945 (×2) cm⁻¹. That is without the field of a longitudinal wave, with which the highest is 1021 cm⁻¹. No mode elsewhere is higher.", "On the zone's boundary, where a wave doubles the cell, the lowest mode at each point is 49 cm⁻¹ at q = (0, 1/2, 1), 52 cm⁻¹ at q = (1/2, 0, 1/2) and 71 cm⁻¹ at q = (0, 0, 3/2). The softest has 77% of its kinetic energy on Rb and 15% on O. Rb moves furthest. Here q is in the reciprocal axes of the conventional cell.", "Branches, with each element's share of their kinetic energy: 9 from 0 to 155 cm⁻¹ (51% O, 33% Rb, 16% Cl); 2 from 480 to 488 cm⁻¹ (88% O, 12% Cl); 1 from 608 to 619 cm⁻¹ (69% O, 31% Cl); 3 from 931 to 1021 cm⁻¹ (65% O, 35% Cl). The widest gap between them spans 325 cm⁻¹. The lowest gap runs from 155 to 480 cm⁻¹, and the frequency of its upper edge is 3.09 times that of its lower edge.", "The mean frequency is 356 cm⁻¹. By element it is 73 for Rb, 485 for Cl and 408 for O. At 298 K the root-mean-square displacement along one axis, averaged over all directions, is 0.157 Å for Rb, 0.131 Å for Cl and 0.171 Å for O.", "The zero-point energy is 66.3 meV per atom, and the vibrational free energy, with it, is 17 meV per atom at 298 K, −99 at 600 K and −307 at 1000 K. At 298 K the entropy is 29.1 and the heat capacity at constant volume 18.7 J/(K·mol of atoms), which is 75% of 3R. These leave out anharmonicity and thermal expansion.", "Along (ζ, 0, 0), ζ = 0: 0 (×3), 79, 102, 130, 130, 147, 155, 480, 486, 609, 938, 945, 1021; ζ = 3/8*: 44, 47, 75, 82, 97, 117, 125, 146, 148, 482, 487, 609, 936, 949, 1010; ζ = 3/4: 53, 69, 78, 90, 98, 112, 114, 138, 145, 484, 487, 610, 936, 958, 984; ζ = 9/8*: 58, 60, 75, 95, 98, 108, 123, 136, 142, 485, 486, 611, 938, 965, 971; ζ = 3/2: 49, 55, 74, 91, 95, 115, 118, 136, 153, 486, 487, 609, 931, 969, 977.", "Along (ζ, ζ, 0), ζ = 0: as above; ζ = 1/6*: 34, 39, 60, 80, 101, 122, 127, 146, 150, 481, 487, 609, 936, 948, 1013; ζ = 1/4: 46, 53, 78, 85, 100, 109, 124, 144, 148, 482, 488, 609, 934, 952, 1007; ζ = 1/3*: 51, 63, 80, 85, 99, 106, 121, 140, 149, 484, 488, 608, 932, 957, 997; ζ = 1/2: 49, 55, 74, 91, 95, 115, 118, 136, 153, 486, 487, 609, 931, 969, 977.", "Along (0, 0, ζ), ζ = 0: 0 (×3), 102 (×2), 120, 130, 147 (×2), 480 (×2), 619, 945 (×2), 948; ζ = 3/8*: 26 (×2), 39, 101 (×2), 117, 126, 143 (×2), 480 (×2), 617, 946, 950 (×2); ζ = 3/4: 52 (×2), 65, 102 (×2), 115, 120, 137 (×2), 483 (×2), 613, 942, 960 (×2); ζ = 9/8*: 65 (×2), 71, 93 (×2), 103, 131, 137 (×2), 486 (×2), 610, 939, 970 (×2); ζ = 3/2: 71 (×2), 71, 85 (×2), 97, 136, 138 (×2), 487 (×2), 609, 938, 974 (×2)."]}, "run_times": {"this_calculation": ["r²SCAN single point, 111 runs: from 5 s (5 atoms, 128 k-points) to 25 s (20 atoms, 32 k-points) on 4 vCPUs, summing to 30 min.", "r²SCAN DFPT permittivity and Born charges with their ground state (5 atoms, 108 k-points, 108-point k-mesh for the density and further k-points of its own for the field's response): 7 s on 4 vCPUs (AMD EPYC).", "phonopy, phonon spectrum and thermal properties from given force constants (5 atoms): 2 s on 4 vCPUs (AMD EPYC).", "phonopy, phonon dispersion from given force constants (5 atoms): 2 s on 4 vCPUs (AMD EPYC).", "Together these used 2.0 vCPU-hours."]}}